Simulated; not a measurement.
{"formula": "C7H7IO", "space_group": "Pca2_1", "property": "spin–orbit splittings at the band edges", "method": {"name": "r²SCAN with spin–orbit coupling", "program": "dft", "known_error": "In our tests on 11 semiconductors with no atom heavier than tellurium, r²SCAN's split-off energies were typically 5% under the measured ones (in Carrier and Wei, arXiv:cond-mat/0403409), while its gaps are usually too narrow, and its spin splittings have had only one test against measurement (Sakano et al., arXiv:1205.3005)."}, "notes": ["The bands, and so the gap, were made self-consistent with spin–orbit coupling, with no atom moved.", "The remaining notes are on the crystal's structure and ground state.", "In a crystal of molecules, the gap in r²SCAN+rVV10 was typically 35 to 45% narrower than by G₀W₀ in our tests."], "structure": {"cell": {"a": 6.177, "b": 7.019, "c": 16.7}, "sites": [["C", "4a", 0.0064, 0.2456, 0], ["C", "4a", 0.0237, 0.3175, 0.1409], ["C", "4a", 0.1157, 0.3265, 0.0647], ["C", "4a", 0.1772, 0.7676, 0.6517], ["C", "4a", 0.1955, 0.8398, 0.5114], ["C", "4a", 0.2118, 0.8452, 0.0868], ["C", "4a", 0.212, 0.3259, 0.4086], ["H", "4a", 0.0549, 0.9111, 0.0952], ["H", "4a", 0.1107, 0.3781, 0.1911], ["H", "4a", 0.0858, 0.2618, 0.4457], ["H", "4a", 0.1774, 0.2993, 0.3457], ["H", "4a", 0.2188, 0.4793, 0.4196], ["H", "4a", 0.224, 0.9038, 0.9603], ["H", "4a", 0.272, 0.3942, 0.0575], ["O", "4a", 0.0835, 0.2394, 0.9239], ["I", "4a", 0.1783, 0.7809, 0.2654]], "relaxed_in": "r²SCAN+rVV10", "starting_structure": "a measured one from the Crystallography Open Database"}, "values": {"r²SCAN_gap_without_the_coupling_eV": 3.63, "r²SCAN_gap_with_the_coupling_eV": 3.59, "valence_top_at": "Γ", "conduction_bottom_at": "Γ", "valence_spin_splitting_meV": 0, "valence_spin_splitting_coefficient_α_eV_Å": "under 0.05", "conduction_spin_splitting_meV": 0, "conduction_spin_splitting_coefficient_α_eV_Å": 0.07}, "ground_state": {"method": "r²SCAN+rVV10", "program": "dft", "energy_above_hull_meV_per_atom": 215, "magnetic_order": "none"}, "notes_on_the_results": {"notes": ["Without the coupling, neither edge is a threefold level that lies clear of the other bands, so no split-off energy is given.", "Spins at the valence edge: the band's two branches lie within 1 meV of each other. Near Γ they have no splitting that is linear in k, or one with a coefficient under 0.05 eV Å. The fit gives about 0.020, which is too small to be resolved here.", "Spins at the conduction edge: the band's two branches lie within 1 meV of each other. Near Γ they part by 2αk, with a linear coefficient α of 0.07 eV Å along [1 0 0], under 0.05 along [0 1 0], and next to nothing at right angles to both. The spins keep mostly to one axis, along [0 1 0]. Their component along it makes up 90% of their squared length, with each direction of k weighted by its splitting squared. But the spin–orbit field that splits the branches keeps less to one axis than the spins do, since they follow it more fully along some axes than along others. The field's share, which is the largest α² over the sum of α² along α's three principal axes, is 85%, and counts as the overall share. Rashba's pattern makes up 20% of the spins' squared length, with the same weights."]}, "run_times": {"this_property": ["r²SCAN single point, 2 runs (64 atoms): 8 s (18 k-points) and 17 s (60 k-points) on 16 vCPUs (AMD EPYC).", "r²SCAN single point with band energies, 2 runs (64 atoms, 18 k-points): 8 s (bands at 4 k-points) and 21 s (bands at 36 k-points) on 16 vCPUs (AMD EPYC).", "r²SCAN+SOC single point with band energies (64 atoms, 18 k-points, with a search for the band edges over many further k-points): 2.1 min on 16 vCPUs (AMD EPYC).", "Together these used 49 vCPU-minutes."]}}